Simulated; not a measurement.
{"formula": "TiMoB4", "space_group": "Immm", "property": "optical response and colour of a metal", "method": {"name": "r²SCAN", "program": "dft", "known_error": "In our tests on 21 metals, its reflectance near 633 nm missed the measured one by 4 percentage points in the median, but by 19 to 28 in copper, TiN and AuAl₂, and in an earlier test by 38 in VN."}, "notes": ["The spectrum is that of independent particles, without local fields or spin–orbit coupling. The free electrons' damping isn't calculated, but taken as 0.1 eV. The transitions between bands are smeared by 0.1 eV, and their lifetimes, which would smooth peaks and dips, are left out.", "A reflectance is a flat surface's at normal incidence, and the colour is that of its mirror reflection in daylight. They and ε are means over polarisations. The film is free-standing and has that mean ε, and the sunlight is AM1.5G. The sphere is far smaller than the wavelength, and a value for a range is a mean over photon energy.", "The lowest plasmon is taken as the first energy at which ε₁ rises through zero with an ε₂ under 2, or under 5 if that zero is sharp. The strongest peak of energy loss can lie far higher. Over 8 eV ε₁ often grazes zero, so the plasmon can be many eV wide, and another zero could have counted. Its energy hasn't been tested against measurement."], "values": {"unscreened_plasma_energy_of_free_electrons_eV": 6.34, "least_unscreened_plasma_energy_over_polarisations_eV": 5.62, "polarisation_of_plasmon_and_onset": "along c", "lowest_plasmon_eV": 23.69, "interband_onset_eV": null, "reflectance_percent": {"450 nm": 53, "550 nm": 66, "633 nm": 70, "650 nm": 70}, "permittivity_at_633_nm": {"ε1": -15, "ε2": 21}, "interband_ε2": {"0.5 eV": 57, "0.75 eV": 49, "1 eV": 66, "1.25 eV": 44, "1.5 eV": 29, "2 eV": 19, "3 eV": 8.5, "5 eV": 9.3}, "plasmonic_quality_−ε1/ε2_at_633_nm": 0.72, "colour_CIELAB": {"L*": 85, "a*": -2, "b*": 11, "C*": 12}, "sunlight_absorbed_by_an_opaque_piece_percent": 31, "daylight_through_a_10_nm_film_percent": 25, "width_of_hyperbolic_range_eV": 0.0, "absorption_of_a_small_sphere_in_water_um2_per_um3": {"400 to 700 nm": 20, "700 to 1350 nm": 3.2}, "mean_interband_ε2_from_800_to_2500_nm": 49}, "structure": {"cell": {"a": 3.043, "b": 5.263, "c": 6.423}, "sites": [["Ti", "2a", 0, 0, 0], ["Mo", "2c", 0.5, 0.5, 0], ["B", "8l", 0, 0.334, 0.253]], "relaxed_in": "r²SCAN", "starting_structure": "a calculated one from the Alexandria database"}, "ground_state": {"method": "r²SCAN", "program": "dft", "energy_above_hull_meV_per_atom": 42, "magnetic_order": "none"}, "notes_on_the_results": {"notes": ["The free electrons' plasma energy is 6.34 eV (5.6 along a, 6.6 along b and 6.7 along c). The plasmon is given for light polarised along c, where the crystal conducts best. That polarisation's ε₁ first rises through zero at 0.83 eV, but with an ε₂ of 67 that is too damped to count as a plasmon. The lowest zero that is sharp, or has little loss, is the plasmon at 23.69 eV.", "Up to 8 eV, the mean ε₂ of the transitions between bands has a local peak of 66 at 1.0 eV. For light polarised along c, the ε₂ of the transitions between bands is already over 1 at 0.3 eV, the lowest energy that is looked at, so no onset is given. A clear window, in which it stays under 1 just above the plasmon, is looked for only where the plasmon lies under 5 eV.", "At 633 nm, depending on the polarisation, it reflects 66% along a, 69% along b and 74% along c, a contrast of 8 points.", "The absorption of a small sphere of it in water has no strong, clear peak between 0.5 and 5 eV, but rises to 45 μm² per μm³ by 5 eV. The sphere's plasmon needs ε₁ near −3.5 and a small ε₂.", "From 4.91 eV to 6.12 eV, ε₁ is negative for one polarisation and positive for another, and that is the widest of several such stretches. But to count as hyperbolic it has to be larger in size than ε₂ in both, and no such range is 0.05 eV wide. Within that stretch it comes nearest at 5.48 eV, where ε is 2.6 + 7.6i along a, 3.3 + 8.2i along b and −0.93 + 9.9i along c."]}, "run_times": {"this_property": ["r²SCAN single point with independent-particle optics (6 atoms, 1,152 k-points, 51 bands, k·p interpolation between the k-points): 61 s on 4 vCPUs (AMD EPYC)."]}}